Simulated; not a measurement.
{"formula": "NaAg3O2", "space_group": "Ibam", "property": "dielectric response", "method": {"name": "r²SCAN perturbation theory, at 0 K", "program": "dft", "known_error": "In our tests against measurements, in r²SCAN, electronic permittivities over 5, in transition metals' compounds, were typically 16% too high (12 crystals), and static ones under 20 in those compounds were 13% off (10, mostly measured at room temperature)."}, "notes": ["In our tests on crystals that have gaps under 1.5 eV and no Pb or Bi, the electronic permittivity was up to 40% off.", "The indices and the reflectance, at normal incidence, hold well below the gap and above the vibrations, and the polarisability is by Clausius and Mossotti's relation. A single permittivity is a mean over directions, and the single index and the reflectance follow from the mean electronic permittivity. The principal indices are listed lowest first, and the birefringence is their spread.", "Tensors have x along a and y in the plane of a and b, and a Born tensor is that of the atom at its site's listed position, with a row for each direction of the field. An element's sites are numbered in the structure's order.", "The listed frequencies are harmonic, at Γ and transverse, with each degenerate set given once. Stability away from Γ wasn't calculated.", "The remaining notes are on the crystal's structure and ground state.", "r²SCAN puts Cu's and Ag's filled d levels too high, so such a compound's gap is typically 0.8 to 1.5 eV too narrow, and can close."], "caution": "Some of these results are doubtful; see the notes after them.", "values": {"static_permittivity": 7.98, "electronic_permittivity": 6.05, "ionic_permittivity": 1.93, "refractive_index": 2.46, "principal_refractive_indices": [2.378, 2.439, 2.556], "birefringence": 0.179, "reflectance_below_the_gap": 0.178, "electronic_polarisability_Å3_per_formula_unit": 14.2, "static_permittivity_tensor": [[8.35, 0, 0], [0, 7.62, 0], [0, 0, 7.97]], "electronic_permittivity_tensor": [[5.65, 0, 0], [0, 5.95, 0], [0, 0, 6.53]], "born_charges_e": [{"site": "Na", "mean": 1.12, "tensor": [[1.21, 0, 0], [0, 1.22, 0], [0, 0, 0.93]]}, {"site": "Ag1", "mean": 0.91, "tensor": [[1.21, -0.57, 0], [-1.01, 1.03, 0], [0, 0, 0.48]]}, {"site": "Ag2", "mean": 0.83, "tensor": [[0.46, -0.15, -0.14], [0.08, 0.78, 0.77], [0.1, 0.93, 1.24]]}, {"site": "O", "mean": -1.84, "tensor": [[-1.66, 0.42, 0], [0.32, -1.9, 0], [0, 0, -1.94]]}], "infrared_active_frequencies_cm-1": [23, 52, 68, 74, 74, 83, 100, 104, 107, 134, 139, 199, 241, 249, 425, 427, 477, 499, 502], "permittivity_that_each_adds": [0.25, 0.01, 0.01, 0.0, 0.04, 0.04, 0.1, 0.02, 0.01, 0.0, 0.0, 0.03, 0.13, 0.13, 0.34, 0.0, 0.42, 0.36, 0.03], "other_optical_frequencies_cm-1": [55, 87, 109, 124, 193, 214, 258, 343, 363, 391, 415, 422, 440, 482], "highest_polar_longitudinal_frequency_cm-1": 544}, "structure": {"cell": {"a": 6.115, "b": 10.451, "c": 5.953}, "sites": [["Na", "4a", 0, 0, 0.25], ["Ag", "4d", 0.5, 0, 0], ["Ag", "8e", 0.25, 0.25, 0.25], ["O", "8j", 0.2107, 0.1103, 0]], "relaxed_in": "r²SCAN", "starting_structure": "a measured one from the Crystallography Open Database"}, "ground_state": {"method": "r²SCAN", "program": "dft", "energy_above_hull_meV_per_atom": 0, "magnetic_order": "none"}, "notes_on_the_results": {"notes": ["The k-mesh may be coarse for the vibrations. It wasn't refined further, since a small error in their forces would change the static permittivity by under 4%.", "The least direct gap is only 0.94 eV in r²SCAN, whose gaps are usually too narrow, so the electronic permittivity and the figures that grow with it may be too large. In our tests r²SCAN's ε∞ was 7% above measurement in GaAs, but 29% in Cu₂O, whose band edge has d states.", "Of the 1.93 that the ions add to the mean permittivity, 0.42 comes from the vibration at 477 cm⁻¹ (kinetic energy 84% O and 13% Ag), 0.36 from that at 499 cm⁻¹ (85% O and 15% Ag) and 0.34 from that at 425 cm⁻¹ (80% O and 17% Ag). The lowest vibration that adds 0.1 or more is at 23 cm⁻¹ (92% Ag), and adds 0.25. The polar vibrations' mean frequency, weighted by what each adds and taken over inverse squares, is 61 cm⁻¹.", "The lowest optical vibration's kinetic energy is 92% Ag, and the highest one's 85% O and 15% Ag.", "The structure's symmetry forbids piezoelectricity."]}, "run_times": {"this_property": ["r²SCAN DFPT Γ-point phonons, permittivity and Born charges with their ground state (12 atoms, 128 k-points, further k-points of its own for the field's response): 1.9 min on 16 vCPUs (Intel Xeon)."]}}